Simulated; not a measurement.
{"formula": "K3SbSe3", "space_group": "P2_13", "property": "surface energy and band edges", "of": {"face": "(1 1 0)", "termination": "K, with Se at 0.87 Å and 2 Se at 1.67 Å beneath it as cut"}, "method": {"name": "r²SCAN+rVV10 on a slab, with HSE06 for the band edges that are marked so", "program": "dft", "known_error": "In our tests on ten faces, ionisation energies were on average 0.4 eV off in HSE06 and 0.8 in r²SCAN, and up to 1.1 and 1.7 too low (MgO), and seven faces' affinities 0.3 and 0.4 eV off on average, and up to 0.9 and 1.2; the surface energy is untested."}, "notes": ["The band edges are the crystal's own, and leave out the face's states in the gap.", "The cut isn't flat, but goes round some atoms.", "The cut breaks 15.0 K–Se (3.24 to 3.53 Å) bonds per nm², for the two new faces together.", "The slab is bare and stoichiometric. A learned potential (PET-OMat) chose its cut and starting positions, from which r²SCAN+rVV10 relaxed it, with its middle held. A reconstruction may have been missed.", "The values leave out spin–orbit coupling.", "The remaining notes are on the crystal's structure and ground state.", "The gap in r²SCAN+rVV10 is typically 20 to 30% too narrow, by our tests."], "caution": "Some of these results are doubtful; see the notes after them.", "structure": {"cell": {"a": 9.711}, "sites": [["K", "4a", 0.0751, 0.0751, 0.0751], ["K", "4a", 0.3138, 0.3138, 0.3138], ["K", "4a", 0.8203, 0.8203, 0.8203], ["Sb", "4a", 0.5313, 0.5313, 0.5313], ["Se", "12b", 0.0023, 0.2215, 0.3936]], "relaxed_in": "r²SCAN+rVV10", "starting_structure": "a measured one from the Crystallography Open Database", "slab": {"atoms": 84, "thickness_A": 20.6, "surface_cell": {"a": 9.71, "b": 13.73, "gamma": 90.0}}}, "values": {"surface_energy_J_per_m2": 0.38, "ionisation_energy_eV": 3.56, "electron_affinity_eV": 0.94, "ionisation_energy_hse06_eV": 3.85, "electron_affinity_hse06_eV": 0.75, "gap_at_face_eV": 2.52, "filled_surface_states_above_valence_top_eV": 0.11, "tensile_surface_stress_averaged_over_directions_N_per_m": -0.1, "outer_atoms_move_out_from_slab_middle_A": {"K": 1.12}}, "ground_state": {"method": "r²SCAN+rVV10", "program": "dft", "energy_above_hull_meV_per_atom": 0, "magnetic_order": "none"}, "notes_on_the_results": {"notes": ["Relaxing moves K atoms by up to 3.5 Å, so the values are of a face that has rearranged, and may no longer end as it was cut.", "Another cut of this face gives 0.32 J/m²."]}, "run_times": {"this_property": ["The learned potential PET-OMat, first guess at the structure, which DFT may not use (28 atoms): 18 s on 4 vCPUs (AMD EPYC).", "The learned potential PET-OMat, screening and relaxations of candidate slabs, 3 runs (at most 128 atoms): from 1.8 min (1 face) to 5.5 min (8 faces) on 16 vCPUs (AMD EPYC), summing to 9.4 min.", "r²SCAN+rVV10 relaxation in a fixed cell, 9 runs (cell with vacuum): from 41 s (56 atoms, 4 k-points, 5 steps) to 5.7 min (140 atoms, 2 k-points, 7 steps) on 16 vCPUs, summing to 27 min.", "r²SCAN+rVV10 relaxation in a fixed cell (84 atoms, 2 k-points, cell with vacuum, 6 steps): 6 s on one H100 GPU.", "r²SCAN+rVV10 single point, 13 runs (cell with vacuum): from 29 s (56 atoms, 2 k-points) to 2.9 min (140 atoms, 3 k-points) on 16 vCPUs, summing to 19 min.", "r²SCAN+rVV10 single point, 3 runs (28 atoms): from 24 s (3×3×3 k-mesh) to 56 s (24 k-points) on 4 vCPUs, summing to 2.1 min.", "r²SCAN+rVV10 single point (56 atoms, 6 k-points, cell with vacuum): 4 s on one H100 GPU.", "r²SCAN+rVV10 single point with band energies, 5 runs (cell with vacuum): from 3.3 min (84 atoms, 6 k-points, bands at 12 k-points) to 13 min (140 atoms, 3 k-points, bands at 9 k-points) on 16 vCPUs (Intel Xeon), summing to 39 min.", "r²SCAN+rVV10 single point with band energies (28 atoms, 3×3×3 k-mesh, bands at 1 k-point): 39 s on 4 vCPUs (Intel Xeon).", "HSE06 single point with band energies (28 atoms, 3×3×3 k-mesh, bands at 4 k-points): 3.2 min on 32 vCPUs (Intel Xeon).", "HSE06 single point, 4 runs (cell with vacuum): from 3.0 min (56 atoms, 2 k-points) to 14 min (84 atoms, 2 k-points) on 16 vCPUs (Intel Xeon), summing to 25 min.", "Together these used 34 vCPU-hours and 10 s of an H100.", "These runs were for 5 cuts of its faces together."]}}